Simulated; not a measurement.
{"formula": "MnPtGe", "space_group": "Pnma", "property": "magnetic ground state among collinear orders", "method": {"name": "r²SCAN", "program": "dft", "known_error": "On metals of V to Ni other than oxides and halides in our tests, it told rightly whether a magnet has a net moment or is an antiferromagnet in 82 of 96, made strong magnets' net moments 14% too large on average, and gave moments to 13 of 22 that have no magnetic order. Its competing phases and elements may have used any of our builds. Put on one zero, their energies agreed within 0.13 meV per atom in nine of ten, but about one magnetic run in fifty ended in another state."}, "notes": ["The moments are spins alone, and a site's is that within a sphere whose radius is about 0.4 of its atom's shortest bond.", "The values with spin–orbit coupling rest on a further run, with no atom moved and the spins started along c. All the others leave it out.", "Plain r²SCAN's moments in the antiferromagnetic metals that we tested were about right where the measured ones are large, but 1 to 2 μB too high where those are about 2 μB or less. Plain r²SCAN also gives moments, small or large, to many metals that have no magnetic order.", "r²SCAN's large moments on Mn made several metals' volumes over 5% too large in our tests."], "caution": "Some of these results are doubtful; see the notes after them.", "values": {"magnetic_order": "antiferromagnetic", "kind_of_order_is_decided_in_this_method": true, "net_moment_μB_per_formula_unit": 0.0, "site_moments_μB": {"Mn": [4.15, -4.15], "Pt": [0.05, -0.05]}, "with_spin_orbit": {"sizes_of_spin_moments_μB": {"Mn": 4.15}}, "without_it_on_the_same_k_points": {"sizes_of_spin_moments_μB": {"Mn": 4.15}}, "list_of_orders": [{"order": "the ground state's order (spins opposed in half of the Mn–Mn pairs at 3.19 Å, none at 3.45 Å and none at 7.14 Å)", "energy_meV_per_magnetic_atom": -77}, {"order": "spins opposed in half of the Mn–Mn pairs at 3.19 Å, none at 3.45 Å and all at 7.14 Å", "energy_meV_per_magnetic_atom": -69}, {"order": "spins opposed in all of the Mn–Mn pairs at 3.19 Å, half at 3.45 Å and half at 7.14 Å", "energy_meV_per_magnetic_atom": -54}, {"order": "spins opposed in all of the Mn–Mn pairs at 3.19 Å, all at 3.45 Å and all at 7.14 Å", "energy_meV_per_magnetic_atom": -33}, {"order": "parallel spins", "energy_meV_per_magnetic_atom": 0}]}, "measured": ["Measured on MnPtGe (P-62c): saturation moment per atom 1.1 μB (powder, 1.8 K, SQUID magnetometry)."], "structure": {"cell": {"a": 6.355, "b": 3.871, "c": 7.89}, "sites": [["Mn", "4c", 0.0314, 0.25, 0.1655], ["Pt", "4c", 0.276, 0.25, 0.863], ["Ge", "4c", 0.1693, 0.25, 0.5615]], "relaxed_in": "r²SCAN", "starting_structure": "a guess, made by putting other elements into another crystal's structure, and relaxing or resizing it with learned potentials"}, "ground_state": {"method": "r²SCAN", "program": "dft", "energy_above_hull_meV_per_atom": 21}, "notes_on_the_results": {"notes": ["By their coarse meshes of k-points, the list's energies can be several meV off.", "Spins are opposed in half of the Mn–Mn pairs at 3.28 Å and in none at 3.45 Å. The spins form (010) layers 1.9 Å apart, two up and two down.", "This is the lowest state found from 22 collinear starts. The list's distances and energies, per Mn, are from rougher runs with fewer k-points, on one structure close to the final one. With the two compared states relaxed and with the full k-points, this state lies 50 meV per Mn below parallel spins. The list leaves out further states, from −20 up.", "In its magnetic order, a distortion shifts atoms by up to 0.02 Å, which is averaged out in the structure that is given."]}}